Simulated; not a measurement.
{"formula": "NiSiO3", "space_group": "C2/c", "property": "electronic permittivity and Born charges", "method": {"name": "HSE06 perturbation theory, with the ions held, on the structure from r²SCAN+U (U = 2.4 eV on Ni), in its magnetic order", "program": "dft", "known_error": "In our tests of HSE06 on 15 magnetic insulators, beside four in which it gave no value or didn't finish, the electronic permittivity was typically 6% from the measured one, and no crystal's mean error was much over 10%, except in two compounds of Eu, whose values were 20 and 51% too high."}, "notes": ["The indices and the reflectance, at normal incidence, hold well below the gap and above the vibrations, and the polarisability is by Clausius and Mossotti's relation. A single permittivity is a mean over directions, and the single index and the reflectance follow from the mean electronic permittivity. The principal indices are listed lowest first, and the birefringence is their spread.", "Tensors have x along a and y in the plane of a and b, and a Born tensor is that of the atom at its site's listed position, with a row for each direction of the field. An element's sites are numbered in the structure's order.", "The structure's stability wasn't tested in HSE06.", "The remaining notes are on the crystal's structure and ground state.", "In our tests on oxides of divalent Mn or Ni, the gap in r²SCAN with a U was mostly too narrow, by up to 1.8 eV.", "r²SCAN+U can choose the wrong magnetic order, or give one to a crystal that really has none."], "values": {"electronic_permittivity": 3.12, "refractive_index": 1.77, "principal_refractive_indices": [1.746, 1.763, 1.792], "birefringence": 0.046, "reflectance_below_the_gap": 0.077, "electronic_polarisability_Å3_per_formula_unit": 5.31, "electronic_permittivity_tensor": [[3.08, 0, 0.06], [0, 3.11, 0], [0.06, 0, 3.18]], "born_charges_e": [{"site": "Ni1", "mean": 2.14, "tensor": [[1.98, 0, -0.14], [0, 2.23, 0], [-0.18, 0, 2.2]]}, {"site": "Ni2", "mean": 2.11, "tensor": [[1.91, 0, 0.32], [0, 2.16, 0], [0.29, 0, 2.26]]}, {"site": "Si", "mean": 3.39, "tensor": [[3.51, 0.25, 0.06], [-0.02, 3.23, 0.34], [0.14, 0.49, 3.44]]}, {"site": "O1", "mean": -1.83, "tensor": [[-2.22, -0.01, -0.28], [0.07, -1.54, 0.01], [-0.31, -0.07, -1.72]]}, {"site": "O2", "mean": -1.78, "tensor": [[-1.61, -0.66, -0.13], [-0.59, -1.98, -0.17], [-0.12, -0.1, -1.74]]}, {"site": "O3", "mean": -1.91, "tensor": [[-1.62, -0.59, 0.26], [-0.54, -1.9, 0.58], [0.23, 0.57, -2.21]]}]}, "structure": {"cell": {"a": 10.001, "b": 8.779, "c": 5.296, "beta": 112.58}, "sites": [["Ni", "4e", 0, 0.0949, 0.25], ["Ni", "4e", 0, 0.7449, 0.25], ["Si", "8f", 0.2063, 0.4099, 0.2017], ["O", "8f", 0.1177, 0.0913, 0.6648], ["O", "8f", 0.123, 0.2506, 0.1537], ["O", "8f", 0.1512, 0.475, 0.8856]], "relaxed_in": "r²SCAN+U (U = 2.4 eV on Ni)", "starting_structure": "a calculated one from the Open Quantum Materials Database"}, "ground_state": {"method": "r²SCAN+U", "program": "dft", "energy_above_hull_meV_per_atom": 22, "magnetic_order": "antiferromagnetic"}, "run_times": {"this_property": ["HSE06 single point (40 atoms, 6 k-points, spin-polarised): 34 s on 16 vCPUs (AMD EPYC).", "HSE06 DFPT permittivity and Born charges with their ground state (40 atoms, 6 k-points, spin-polarised): 17 min on 32 vCPUs (AMD EPYC).", "Together these used 9.3 vCPU-hours."]}}